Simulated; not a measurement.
{"formula": "Cd2OTe", "space_group": "I-42d", "property": "orbital make-up of the electronic states", "method": {"name": "r²SCAN, with Löwdin's projections of the states", "program": "our DFT code", "known_error": "In our tests on 61 crystals, our DFT code and VASP agreed within 0.05 eV on a centre and 1 point on a share nine times in ten, but another choice of orbitals often changes a share by 10 to 60% of itself, and typically moves a centre by 0.1 eV, or by 0.3 for an early metal's d and 0.7 for a metal's p."}, "notes": ["Our DFT code projects the states on free atoms' orbitals, made orthogonal by Löwdin's method, and our own script averages over energy, so counts and shares are approximate.", "A shell's centre is the mean energy of the middle 80% of its filled states, over all its element's atoms, and its marks are the means around their 10% and 90% points. Its count includes its share of the bonds, so a formally empty shell has one too.", "What a shell has below the lowest energy that is counted, as in the 2s bands of N, O and F, is left out, so its count can be short.", "In our tests against measurement (in arXiv:1505.05245 and arXiv:2007.11150), r²SCAN put the d states of Zn and Cd 1.6 to 3.2 eV too high.", "Energies are from the valence-band top, and states are counted down to −12 eV, or −17 for Cd 4d and Te 5s. A shell may have gaps between its marks, so its centre is a mean and needn't be a level. Weight in a distant band can pull a mark far out, and the centre too.", "The shares of the highest filled and the lowest empty state are means over any states that are degenerate with them. Those within 0.3 eV can differ, since a flatter band nearby can outweigh that state.", "These states are calculated without spin–orbit coupling, which would split Te 5p, and could mix or swap the make-up of the band edges.", "The remaining notes are on the crystal's structure and ground state.", "The gap of an oxide of Zn, Cd, In or tetravalent Sn in r²SCAN is often half the real one."], "caution": "Some of these results are doubtful; see the notes after them.", "values": {"filled_shells": {"Cd 4d": {"electrons_per_atom": 9.9, "centre_eV": -7.95, "lower_mark_eV": -8.3, "upper_mark_eV": -7.3}, "O 2p": {"electrons_per_atom": 5.3, "centre_eV": -2.98, "lower_mark_eV": -6.1, "upper_mark_eV": -1.4}, "Te 5s": {"electrons_per_atom": 1.9, "centre_eV": -10.56, "lower_mark_eV": -11.0, "upper_mark_eV": -6.9}, "Te 5p": {"electrons_per_atom": 5.1, "centre_eV": -1.74, "lower_mark_eV": -4.5, "upper_mark_eV": -0.3}}, "shares_within_0.3_eV_of_the_valence_band_top_percent": {"Te 5p": 84, "O 2p": 7, "Cd 4d": 3, "the rest": 6}, "shares_within_0.3_eV_of_the_conduction_band_bottom_percent": {"Te 5p": 17, "Te 5s": 12, "O 2p": 4, "Cd 4d": 1, "the rest": 66}, "shares_of_the_highest_filled_state_percent": {"Te 5p": 90, "Cd 4d": 3, "O 2p": 2, "the rest": 4}, "shares_of_the_lowest_empty_state_percent": {"Te 5s": 16, "the rest": 83}}, "structure": {"cell": {"a": 5.796, "c": 11.328}, "sites": [["Cd", "8d", 0.1557, 0.25, 0.125], ["O", "4a", 0, 0, 0], ["Te", "4b", 0, 0, 0.5]], "relaxed_in": "r²SCAN", "starting_structure": "a calculated one from the Alexandria database"}, "ground_state": {"method": "r²SCAN", "program": "our DFT code", "energy_above_hull_meV_per_atom": 125, "magnetic_order": "none"}, "notes_on_the_results": {"notes": ["At the conduction-band bottom the band is so light that few k-points lie near it, so the shares within 0.3 eV of it may be off by 10 points.", "The rest of the states lies in shells that aren't named, such as most elements' outer s, or in no orbital, as between the atoms. At the conduction-band bottom it is so large that the named shells are a poor description. Most metals' empty p shells aren't projected on, so their neighbours' counts and shares take in part of that weight."]}, "run_times": {"this_property": ["Our DFT code, r²SCAN single point with density of states (8 atoms, 7×7×7 k-mesh, 11×11×11 k-mesh for the density of states): 19 s on 16 vCPUs (AMD EPYC)."]}}